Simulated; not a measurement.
{"formula": "InAlP2", "space_group": "I-42d", "property": "electronic permittivity and Born charges", "method": {"name": "HSE06 perturbation theory, with the ions held, on the structure from r²SCAN", "program": "dft", "known_error": "In our tests of HSE06 on 19 crystals without moments, the electronic permittivity was typically 2% from the measured one, and at worst 35% too low."}, "notes": ["The indices and the reflectance, at normal incidence, hold well below the gap and above the vibrations, and the polarisability is by Clausius and Mossotti's relation. A single permittivity is a mean over directions, and the single index and the reflectance follow from the mean electronic permittivity. The principal indices are listed lowest first, and the birefringence is their spread.", "Tensors have x along a and y in the plane of a and b, and a Born tensor is that of the atom at its site's listed position, with a row for each direction of the field.", "The structure's stability wasn't tested in HSE06.", "The remaining notes are on the crystal's structure and ground state.", "The gap in r²SCAN is typically 20 to 30% too narrow, by our tests."], "values": {"electronic_permittivity": 8.11, "refractive_index": 2.85, "principal_refractive_indices": [2.826, 2.858, 2.858], "birefringence": 0.032, "reflectance_below_the_gap": 0.231, "electronic_polarisability_Å3_per_formula_unit": 15.4, "electronic_permittivity_tensor": [[8.17, 0, 0], [0, 8.17, 0], [0, 0, 7.99]], "born_charges_e": [{"site": "In", "mean": 2.53, "tensor": [[2.55, -0.18, 0], [0.18, 2.55, 0], [0, 0, 2.49]]}, {"site": "Al", "mean": 2.28, "tensor": [[2.27, 0.23, 0], [-0.23, 2.27, 0], [0, 0, 2.31]]}, {"site": "P", "mean": -2.41, "tensor": [[-2.42, 0, 0], [0, -2.4, 0.19], [0, 0.18, -2.4]]}]}, "measured": ["Measured on AlInP2 (alloy, F-43m): refractive index 2.9251 (film, at 1735.21 nm, spectroscopic ellipsometry at 1.735 µm)."], "structure": {"cell": {"a": 5.691, "c": 11.327}, "sites": [["In", "4a", 0, 0, 0], ["Al", "4b", 0, 0, 0.5], ["P", "8d", 0.2773, 0.25, 0.125]], "relaxed_in": "r²SCAN", "starting_structure": "a calculated one from the Alexandria database"}, "ground_state": {"method": "r²SCAN", "program": "dft", "energy_above_hull_meV_per_atom": 0, "magnetic_order": "none"}, "run_times": {"this_property": ["HSE06 single point (8 atoms, 3×3×3 k-mesh): 10 s on 16 vCPUs (AMD EPYC).", "HSE06 DFPT permittivity and Born charges with their ground state (8 atoms, 3×3×3 k-mesh, 6×6×6 k-mesh for the field's response in a reduced basis, 3×3×3 k-mesh for the exact exchange in that response): 11 min on 16 vCPUs (Intel Xeon).", "Together these used 3.1 vCPU-hours."]}}